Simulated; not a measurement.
{"formula": "NbV8Mo3", "space_group": "P3m1", "property": "electric field gradients and quadrupole couplings", "method": {"name": "r²SCAN", "program": "dft", "known_error": "In our tests on 74 crystals, 83 quadrupole couplings of various elements lay typically 10% from the measured ones, and within 25% four times in five, though small ones can be far off."}, "notes": ["The gradients are for atoms at rest. Vzz is the tensor's principal value of largest size. A coupling is the size of eQVzz/h, for the isotope's tabulated quadrupole moment Q (Stone, IAEA, INDC(NDS)-0833, 2021). A site's number counts its element's sites in the structure's order."], "values": {"sites": {"Nb": {"Vzz_1e21_V_per_m2": 1.71, "asymmetry": 0.0, "Vzz_axis": "along c (towards a neighbouring Mo)", "isotope": "93Nb", "quadrupole_coupling_size_MHz": 13.2, "highest_NQR_line_MHz": 2.2}, "V1": {"Vzz_1e21_V_per_m2": 0.82, "asymmetry": 0.0, "isotope": "51V", "quadrupole_coupling_size_MHz": 1.03, "highest_NQR_line_MHz": 0.22}, "V2": {"Vzz_1e21_V_per_m2": 1.3, "asymmetry": 0.0, "isotope": "51V", "quadrupole_coupling_size_MHz": 1.64, "highest_NQR_line_MHz": 0.351}, "V3": {"Vzz_1e21_V_per_m2": 1.26, "asymmetry": 0.13, "isotope": "51V", "quadrupole_coupling_size_MHz": 1.58, "highest_NQR_line_MHz": 0.339}, "V4": {"Vzz_1e21_V_per_m2": 1.42, "asymmetry": 0.09, "isotope": "51V", "quadrupole_coupling_size_MHz": 1.78, "highest_NQR_line_MHz": 0.381}, "Mo1": {"Vzz_1e21_V_per_m2": -0.1, "asymmetry": 0.0, "isotope": "95Mo", "quadrupole_coupling_size_MHz": 0.052, "highest_NQR_line_MHz": 0.016}, "Mo2": {"Vzz_1e21_V_per_m2": 1.83, "asymmetry": 0.0, "isotope": "95Mo", "quadrupole_coupling_size_MHz": 0.972, "highest_NQR_line_MHz": 0.292}, "Mo3": {"Vzz_1e21_V_per_m2": 0.44, "asymmetry": 0.0, "isotope": "95Mo", "quadrupole_coupling_size_MHz": 0.232, "highest_NQR_line_MHz": 0.07}}}, "structure": {"cell": {"a": 4.974, "c": 8.061}, "sites": [["Nb", "1a", 0, 0, 0], ["V", "1b", "1/3", "2/3", 0.0619], ["V", "1b", "1/3", "2/3", 0.5609], ["V", "3d", 0.1639, 0.8361, 0.3144], ["V", "3d", 0.5026, 0.4974, 0.8086], ["Mo", "1a", 0, 0, 0.6211], ["Mo", "1c", "2/3", "1/3", 0.1223], ["Mo", "1c", "2/3", "1/3", 0.5014]], "relaxed_in": "r²SCAN", "starting_structure": "a calculated one from the Alexandria database"}, "ground_state": {"method": "r²SCAN", "program": "dft", "energy_above_hull_meV_per_atom": 87, "magnetic_order": "none"}, "notes_on_the_results": {"notes": ["By Löwdin's projections, Nb's d orbitals hold 4.32 electrons, and dxy + dx²−y² − (dxz + dyz)/2 − dz² is +0.04, with z along the axis of Vzz. These counts move charge from anions to cations, so they compare only between sites with like neighbours, and to about 0.03 electron. A positive imbalance makes Vzz more positive, but uneven p orbitals, which aren't counted, often outweigh it.", "At V1, V2, V3, V4, Mo1, Mo2 and Mo3, a coarser mesh of k-points may change the gradient by up to a quarter, or by 0.04 × 10²¹ V/m² where it is small."]}, "run_times": {"this_property": ["r²SCAN single point with electric field gradients (12 atoms, 1,352 k-points): 16 s on 16 vCPUs (AMD EPYC).", "r²SCAN single point with electric field gradients (12 atoms, 600 k-points): 64 s on 4 vCPUs (Intel Xeon).", "r²SCAN single point (12 atoms, 600 k-points): 86 s on 4 vCPUs (Intel Xeon).", "Together these used 14 vCPU-minutes."]}}